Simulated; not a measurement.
{"formula": "Cs3Ag2MnBr9", "space_group": "P-3m1", "property": "Bader charges", "method": {"name": "r²SCAN+U+rVV10 (U = 1.7 eV on Mn), with Bader's analysis of the density", "program": "our DFT code", "known_error": "In our tests on over 100 crystals, our DFT code's and VASP's mean charges of an element differed by 0.01 e in the median, and by about 0.3 e at most, in perchlorates, where our DFT code's match a calculation with all the electrons."}, "notes": ["Sites are numbered by element in the order of the structure's list, and are given only where an element's atoms differ by 0.05 e or more.", "A Bader charge is not an oxidation state: in a salt it's usually smaller, and in an alloy it also counts how the atoms share the space.", "Our own script averages the atoms' charges, and gives any maximum of the density on a bond between two like atoms of a non-metal or metalloid to those atoms.", "Electrons between the atoms, as in an electride, count as an atom's unless the density has a maximum there.", "The remaining notes are on the crystal's structure and ground state.", "r²SCAN+U+rVV10 can choose the wrong magnetic order, or give one to a crystal that really has none."], "caution": "The crystal's structure or ground state is in some doubt; see the notes after the results.", "structure": {"cell": {"a": 7.577, "c": 9.331}, "sites": [["Cs", "1a", 0, 0, 0], ["Cs", "2d", "1/3", "2/3", 0.333], ["Ag", "2d", "1/3", "2/3", 0.834], ["Mn", "1b", 0, 0, 0.5], ["Br", "3e", 0.5, 0, 0], ["Br", "6i", 0.1634, 0.8366, 0.6626]], "relaxed_in": "r²SCAN+U+rVV10 (U = 1.7 eV on Mn)", "starting_structure": "a calculated one from the Alexandria database"}, "values": {"mean_charges_e": {"Cs": 0.85, "Ag": 0.65, "Mn": 1.38, "Br": -0.58}, "charges_of_unlike_sites_e": {"Br1": -0.51, "Br2": -0.62}, "mean_basin_volumes_Å3": {"Cs": 36.7, "Ag": 17.3, "Mn": 11.5, "Br": 34.2}}, "ground_state": {"method": "r²SCAN+U+rVV10", "program": "our DFT code", "energy_above_hull_meV_per_atom": 16, "magnetic_order": "antiferromagnetic"}, "notes_on_the_results": {"notes": ["The remaining notes are on the crystal's structure and ground state.", "The ground state's Fermi level lies about 0.5 eV below a gap of about 2.2 eV, with 4 holes between them for every 30 atoms.", "The crystal comes out as a metal with its U, which suits insulators: a U favours moments, and an order of charges or orbitals that would open a gap can be missed."]}, "run_times": {"this_property": ["Our DFT code, r²SCAN+U+rVV10 single point with Bader charges (30 atoms, 144 k-points, spin-polarised): 97 s on 16 vCPUs (Intel Xeon)."]}}